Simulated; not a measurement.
{"formula": "NaGd2F7", "space_group": "R-3m", "property": "relaxed structure and formation energy", "method": {"name": "r²SCAN", "program": "dft", "known_error": "On oxides and halides in our tests, it missed measured formation enthalpies by 0.07 eV per atom and volumes by 1% on average. Its competing phases and elements may have used any of our builds. Put on one zero, their energies agreed within 0.13 meV per atom in nine of ten, but about one magnetic run in fifty ended in another state."}, "notes": ["A learned potential took the relaxation's first steps, and DFT finished it. No distortion of lower symmetry was looked for, except any that an order of spins or orbitals brings, so the crystal may be unstable against one.", "The hull is built from a list of measured and predicted phases of these elements, in the same method. Most of those were relaxed by a learned potential and then loosely by DFT, which in a few left the potential's cell as it was.", "A label such as F1 counts that element's sites, in the structure's order.", "The formation energy is relative to bcc Na, ferromagnetic hcp Gd and F₂ molecules.", "Our list of phases has no other structure of this formula, so none was compared.", "The gap of a halide in r²SCAN is typically 25 to 35% too narrow, by our tests.", "r²SCAN can choose the wrong magnetic order, or give one to a crystal that really has none."], "caution": "Some of these results are doubtful; see the notes after them.", "structure": {"cell": {"a": 3.993, "c": 31.982}, "sites": [["Na", "3a", 0, 0, 0], ["Gd", "6c", 0, 0, 0.4301], ["F", "3b", 0, 0, 0.5], ["F", "6c", 0, 0, 0.0794], ["F", "6c", 0, 0, 0.2217], ["F", "6c", 0, 0, 0.3624]], "relaxed_in": "r²SCAN", "before_relaxation": {"source": "a calculated one, made by putting other elements into a structure from the Materials Project or the Crystallography Open Database and relaxing it with the learned potential PET-OMat", "space_group": "R-3m", "cell": {"a": 4.046, "c": 32.419}, "sites": [["Na", "3a", 0, 0, 0], ["Gd", "6c", 0, 0, 0.4307], ["F", "3b", 0, 0, 0.5], ["F", "6c", 0, 0, 0.0808], ["F", "6c", 0, 0, 0.2218], ["F", "6c", 0, 0, 0.3636]]}}, "values": {"formation_energy_eV_per_atom": -4.061, "energy_above_hull_meV_per_atom": 78, "cohesive_energy_eV_per_atom": 5.59, "band_gap_eV": 5.97, "gap_is_direct": false, "least_direct_gap_eV": 5.99, "density_g_per_cm3": 5.31, "volume_Å3_per_atom": 14.72, "magnetic_order": "antiferromagnetic", "kind_of_order_is_decided_in_this_method": false, "net_moment_μB_per_formula_unit": 0.0, "dimensions_of_bonding": 3, "is_polar": false, "nearest_neighbours_Å": {"Gd–F": 2.16, "Na–F": 2.49}, "neighbours": {"Na": "8 F (6 at 2.49 and 2 at 2.54 Å) [NaF₈ cube]", "Gd": "8 F at 2.16 to 2.37 Å [distorted GdF₈ cube]", "F1": "2 Gd at 2.24 Å (180° apart)", "F2": "3 Gd at 2.37 Å and 1 Na at 2.54 Å", "F3": "3 Gd at 2.35 Å", "F4": "1 Gd at 2.16 Å and 3 Na at 2.49 Å"}, "shortest_distances_of_other_pairs_Å": {"Na–Gd": 3.86, "Na–Na": 3.99, "Gd–Gd": 3.99}, "lowest_mixture_of_other_formulas": [{"formula": "NaGdF4", "space_group": "P3", "share_of_atoms": 0.6, "formation_energy_eV_per_atom": -3.957, "structure_is_by_analogy": true}, {"formula": "GdF3", "space_group": "Pnma", "share_of_atoms": 0.4, "formation_energy_eV_per_atom": -4.412, "structure_is_by_analogy": true}], "energy_above_that_mixture_meV_per_atom": 78}, "notes_on_the_results": {"notes": ["The lowest orders that were compared lie within 1 meV per magnetic atom of each other, so in this method the crystal would order only below about 10 K, if at all, unless other pairs of spins couple more strongly.", "Through its 8 F, Na shares edges with 6 Na and 6 Gd. Through its 8 F, Gd shares edges with 3 Na and 6 Gd, and a corner with 1 Gd.", "The magnetic order is undecided, since the lowest states are too close to rank with confidence.", "The gap depends on the order: in r²SCAN and on the same k-points, another state, with a net moment of 14.0 μB per formula unit, has a gap that is 0.15 eV narrower.", "The band gap is indirect, from a point near k = (0.33, 0.31, 0.11) to the zone-boundary point k = (0.5, 0, 0.5). The least direct gap lies at a point near k = (0.31, 0.28, 0.11). Here k is in the reciprocal axes of the conventional cell."]}, "run_times": {"relaxation_and_ground_state": ["r²SCAN single point, 14 runs (spin-polarised): from 4 s (10 atoms, 49 k-points, light settings) to 43 s (10 atoms, 338 k-points) on 4 vCPUs, summing to 2.8 min.", "r²SCAN relaxation (10 atoms, 100 k-points, spin-polarised, 6 steps): 23 s on 4 vCPUs (Intel Xeon Platinum 8488C).", "r²SCAN single point with band energies, 2 runs (10 atoms, 338 k-points, spin-polarised): 7 s (bands at 44 k-points) and 8 s (bands at 61 k-points) on 16 vCPUs (AMD EPYC).", "Together these used 17 vCPU-minutes."]}}